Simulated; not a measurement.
{"formula": "Ti14TaNb", "space_group": "Amm2", "property": "altermagnetism and spin splitting", "method": {"name": "r²SCAN", "program": "dft", "known_error": "Its classing of a given order agreed with a second analysis for all 137 antiferromagnets in our tests, so it is as sure as the calculated order and structure."}, "notes": ["The values leave out spin–orbit coupling.", "The remaining notes are on the crystal's structure and ground state.", "r²SCAN can give a metal moments that are too large, or that the real one lacks, and can choose the wrong order."], "structure": {"cell": {"a": 9.103, "b": 9.238, "c": 6.654}, "sites": [["Ti", "2a", 0, 0, 0], ["Ti", "2a", 0, 0, 0.4201], ["Ti", "4c", 0.238, 0, 0.7038], ["Ti", "4c", 0.2693, 0, 0.1442], ["Ti", "4d", 0, 0.2174, 0.6986], ["Ti", "4e", 0.5, 0.239, 0.1592], ["Ti", "8f", 0.2462, 0.2258, 0.4255], ["Ta", "2b", 0.5, 0, 0.4285], ["Nb", "2b", 0.5, 0, 0.8804]], "relaxed_in": "r²SCAN", "starting_structure": "a calculated one from the Alexandria database"}, "values": {"is_altermagnet": false, "largest_spin_moment_within_a_sphere_μB": 0.82}, "ground_state": {"method": "r²SCAN", "program": "dft", "energy_above_hull_meV_per_atom": 66, "magnetic_order": "antiferromagnetic"}, "notes_on_the_results": {"notes": ["In the calculated order, spins are parallel out to 2.81 Å, and opposed in all of the Ti6–Ti7 pairs at 2.91 Å and in all of the Ti4–Ti7 pairs at 2.93 Å. That leaves out the Ti atoms with smaller moments. An element's sites are numbered as they come in the structure. The real crystal's pattern can be another.", "It isn't an altermagnet, since a translation takes one spin's atoms to the other's, which makes the two spins' bands the same at every k-point. None of the orders that were searched is one."]}}